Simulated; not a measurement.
{"formula": "BaRuO4", "space_group": "P2_1/c", "property": "lattice thermal conductivity", "of": {"temperature_K": 300}, "method": {"name": "the phonons' Boltzmann equation with three-phonon, four-phonon and isotope scattering but none by spins, and wave-like tunnelling between branches, on forces from r²SCAN", "program": "The DFT code, phono3py 4.13 and FourPhonon 1.3, with our own scripts for the force constants", "known_error": "In our tests near 300 K, some in PBEsol, crystals that were too anharmonic for this method or had imaginary modes came out at 0.3 to 4 times the measured value."}, "notes": ["The crystal is taken as perfectly ordered, and any mixing of its elements on one kind of site, as in a solid solution, would usually lower the conductivity, and greatly if their masses differ widely.", "The forces are those of the antiferromagnetic state that was calculated, at 0 K. Heat that the spins carry is left out, and so is their scattering of phonons. That scattering would lower the lattice's part, above all where the spins are disordered. In our test at 300 K, MnF₂, MnO and MnTe, and NiO and Fe₂O₃ with a U, came out at 0.7 to 1.4 times their measured conductivities, but Cr₂O₃ at 3.4 times.", "Wavevectors q are in the reciprocal axes of the conventional cell.", "The remaining notes are on the crystal's structure and ground state.", "r²SCAN can choose the wrong magnetic order, or give one to a crystal that really has none."], "caution": "Some of these results are doubtful; see the notes after them.", "structure": {"cell": {"a": 7.259, "b": 7.825, "c": 9.084, "beta": 126.69}, "sites": [["Ba", "4e", 0.1707, 0.1571, 0.2771], ["Ru", "4e", 0.3103, 0.6698, 0.1965], ["O", "4e", 0.1079, 0.6602, 0.6124], ["O", "4e", 0.1976, 0.5028, 0.251], ["O", "4e", 0.3222, 0.621, 0.0111], ["O", "4e", 0.4034, 0.2264, 0.1272]], "relaxed_in": "r²SCAN", "starting_structure": "a calculated one from the Alexandria database"}, "values": {"conductivity_W_per_m_K": null}, "ground_state": {"method": "r²SCAN", "program": "dft", "energy_above_hull_meV_per_atom": 2, "magnetic_order": "antiferromagnetic"}, "notes_on_the_results": {"notes": ["The conductivity isn't settled, since at 300 K the calculated widths of its phonons are on average 10.3% of their frequencies, and we trust this perturbation theory only up to 8%. Without four-phonon scattering, whose calculated rates are unsure once they are so high, the mean width would be 5.8%. The fitted force constants give no imaginary phonon.", "The solution itself came to 0.69 W/(m K), as a mean over directions. That and the figures below may be far off, and count as no values. In our tests, crystals that were too anharmonic mostly came out at 0.4 to 0.9 times their measured conductivities, but CuI at 4 times. The force constants were fitted to the forces in 36 randomly displaced supercells, with Born charges found by perturbation theory with PBEsol+U, on the crystal as relaxed in that, with a U of 3.5 eV on Ru.", "By direction, the solution came to 0.78 W/(m K) along a, 0.65 along b and 0.73 along c, and its principal values are 0.64, 0.65 and 0.79. The lowest lies 14° from the normal to a and b.", "The heat capacity is 1.93 MJ/(m³ K). In displacements as large as classical thermal motion's, the cubic forces are 18% of the harmonic ones. The strongest bonds set that figure, which says little of a loosely held atom. Over all the modes, most of which carry little heat, the phonons' widths are on average 10.3% of their frequencies, and would be 5.8% without four-phonon scattering. Four-phonon collisions make 41% of the scattering of those that carry the heat.", "Half of the heat is carried by phonons below 38 cm⁻¹, and nine tenths below 184, in a spectrum that reaches 858 and whose widest gap runs from 332 to 745. Half is carried by free paths of over 2.2 nm, in modes that hold 1.4% of the heat capacity. Half is carried by phonons that are faster than 1.6 km/s, and half by those that live longer than 1.2 ps. These medians follow whichever modes still carry the heat, so more scattering can raise them.", "By frequency, in steps of 50 cm⁻¹ from zero, the shares of the heat are 61, 22, 6, 1, 2 and 4%, with 5% above 300. By branch, counted from the lowest at each wavevector, the first 6 carry 21, 23, 12, 5, 4 and 3%, and the other 66 together 32%.", "These are the 8 modes with the largest shares of the heat on this mesh of 245 wavevectors, each with its number of equivalent wavevectors, its frequency, speed and lifetime, and their joint share: branch 2 at q = (1/7, 0, 0), ×2, 19 cm⁻¹, 3.3 km/s, 5.8 ps, 3.0%; branch 1 at q = (1/7, 1/7, −1/5), ×4, 20 cm⁻¹, 2.5 km/s, 6.2 ps, 2.9%; branch 3 at q = (0, 1/7, 0), ×2, 26 cm⁻¹, 4.1 km/s, 4.2 ps, 2.5%; branch 3 at q = (1/7, 0, −1/5), ×2, 32 cm⁻¹, 4.1 km/s, 2.8 ps, 2.3%; branch 2 at q = (1/7, 0, −1/5), ×2, 19 cm⁻¹, 2.9 km/s, 5.7 ps, 2.2%; branch 2 at q = (0, 1/7, 1/5), ×4, 26 cm⁻¹, 2.5 km/s, 4.6 ps, 2.2%; branch 2 at q = (0, 1/7, 0), ×2, 12 cm⁻¹, 1.9 km/s, 15 ps, 2.0%; branch 1 at q = (0, 1/7, 0), ×2, 9 cm⁻¹, 1.4 km/s, 28 ps, 1.9%. The modes nearest Γ also stand for the longer waves that the mesh misses, so their shares, and those of the lowest frequencies, depend on the mesh. The four-phonon rates are sampled at random, so the lifetime and share of a mode that is scattered mostly that way can be far off.", "It would be 41% higher without four-phonon scattering, the same with one isotope of each element, and the same by relaxation times, which treat every collision as resisting the flow. Tunnelling between modes gives 52% of it, or 0.36 W/(m K), which is left out of the shares of the heat above. Our own correction for the longest sound waves, which phono3py's mesh samples poorly, gives 6% of the conductivity. In grains of 100 nm, whose walls scatter every phonon, it is 0.67 W/(m K), or 97% as much. Of the heat in those grains, tunnelling aside, half is carried below 40 cm⁻¹ and nine tenths below 236, and the lowest three branches carry 53%. With the bulk crystal's tunnelling, the conductivity within such a grain is 0.77 W/(m K) along a, 0.62 along b and 0.71 along c. Tunnelling isn't calculated again for the mean values without four-phonon scattering, with one isotope of each element and in grains, but is held at 0.36 W/(m K).", "By the fitted force constants, the lowest optical mode at Γ is 37 cm⁻¹, with 54% of its kinetic energy on Ba, 34% on Ru and 12% on O; and the lowest mode of the waves that double the cell, at q = (0, 0, 1/2), is 28 cm⁻¹, moving the atoms mostly along a, with 50% of its kinetic energy on Ba, 30% on Ru and 21% on O. Under 40 cm⁻¹ the fit can be off by tens of cm⁻¹, and can hide a weak instability.", "At 300 K its phonons are strongly damped. Heat then also shifts their frequencies, which is left out, and can change the value by a third or more.", "A separate calculation of its harmonic spectrum, by frozen waves, found no imaginary mode at its own wavevectors.", "The remaining notes are on the crystal's structure and ground state.", "Without a U, the gap in r²SCAN of a compound with moments on an open d shell can be several times too narrow.", "The ground state leaves out spin–orbit coupling, which is strong on Ru, and can change or remove the moments, and with them the order and any gap."]}, "run_times": {"this_property": ["Drawing of randomly displaced supercells: 3 s on 4 vCPUs (AMD EPYC).", "r²SCAN single point, 40 runs (spin-polarised): from 75 s (144 atoms, 4 k-points) to 6.4 min (240 atoms, 2×2×2 k-mesh) on 16 vCPUs, summing to 88 min.", "PBEsol+U single point, 3 runs (48 atoms, spin-polarised): from 13 s to 49 s (both of those: 18 k-points) on 16 vCPUs, summing to 87 s.", "PBEsol+U search for the lowest filling of the orbitals (48 atoms, 4 k-points, spin-polarised, light settings): 20 s on 4 vCPUs (AMD EPYC).", "PBEsol+U relaxation (48 atoms, 18 k-points, spin-polarised, 6 steps): 27 s on 16 vCPUs (AMD EPYC).", "PBEsol+U single point with band energies, 3 runs (48 atoms, 60 k-points, spin-polarised): from 35 s (bands at 15 k-points) to 75 s (bands at 59 k-points) on 16 vCPUs (AMD EPYC), summing to 2.9 min.", "PBEsol+U DFPT permittivity and Born charges with their ground state (48 atoms, 36 k-points, 144-point k-mesh for the field's response in a reduced basis, spin-polarised): 20 min on 32 vCPUs (AMD EPYC).", "phono3py and FourPhonon, phonon Boltzmann transport with three-phonon scattering and randomly sampled four-phonon processes, after a fit of force constants to given forces (24 atoms, 245 three-phonon q-points): 8.9 min on 16 vCPUs (AMD EPYC).", "Together these used 38 vCPU-hours."]}}